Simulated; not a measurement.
{"property": "binding energies and charge levels of a defect pair", "host": "monoclinic HfO₂", "formula": "HfO2", "space_group": "P2_1/c", "defect": "Al on a site of Hf next to Sr on a site of Hf", "symbol": "Al_Hf–Sr_Hf", "method": "The defects' values and the gaps are calculated by DFT, and not measured. The main ones are the hybrid HSE06's, with PBE0's and r²SCAN's beside them where those were obtained. The program is the DFT code, a plane-wave PAW code, at 420 eV, with one mean-value k-point in each supercell. In every functional the cell is held at r²SCAN's lattice, and the host's sites and the distances between them are r²SCAN's. At each charge r²SCAN relaxed many starts in the small cell (sites, bonds made or broken, spins and random moves), and the best of those in the main cell. HSE06 then relaxed the best few at the charges that might be stable, with further starts where a carrier might settle on one atom. PBE0, whose gap is wider, relaxed HSE06's lowest states again. Charged cells have Kumagai and Oba's correction (Phys. Rev. B 89, 195205), by our own code, with the static permittivity. Band edges are the perfect crystal's in the same functional, a hybrid's from a coarse mesh plus r²SCAN's change to a fine one, and they aren't shifted to the measured gap. As a check of the size, r²SCAN's lowest structures were relaxed again in the large cell. There is no spin–orbit coupling, dispersion term or vibrational energy. Each run's spin is collinear and fixed. Open shells with no net spin were tried only on dangling bonds in a covalent crystal, or where some moments had turned over by themselves. Holes on separate anions were mostly tried only with parallel spins, so their net spin is undecided.", "known_error": "Against 60 measured levels of pairs, most of them in Si and none a deep one in an oxide, this method's HSE06 missed by 0.09 eV on average and by at most 0.42, so close levels or spins may be in the wrong order, and 14 of the 60 came out metastable or at or beyond a band's edge. Against 18 measured binding energies HSE06 missed by 0.21 eV on average and by at most 0.74, nearly always binding too strongly. Other functionals' values weren't checked against measurements. Levels in wide-gap oxides and nitrides are probably less sure, since they move with the share of exact exchange. The large cell moved about 95% of r²SCAN's levels and bindings by 0.09 eV or less, though it tends to move a layered host's further. Searching 61 defects again, with three times the random moves, found a lower state in HSE06 for 5 of them, by 0.2 to 0.5 eV, and at 7 of 183 stable charges.", "definitions": "The two parts are nearest neighbours of their kinds of site, and an interstitial lies beside its partner or on an atom beside it. A binding energy is the separate parts' energy less the pair's, so it's positive where they attract. At a fixed charge the parts share it in the cheapest way that their counted states allow, which may leave a hole (h⁺) or an electron (e⁻) to the crystal. At a given Fermi level each has its own stable charge, and electrons come and go at that level. A neutral defect is the lowest of its neutral state and its charged ones with their carriers given to the crystal, at the band's edge or self-trapped. Each charge has the lowest sites, shape and spin that were found for it, so a level may join states on unlike sites. Levels are thermodynamic. Stable charges, structures and unlabelled values are HSE06's. A level at or just beyond an edge is of a localised state, and may lie inside the real gap, above all where HSE06's is too narrow. Another functional's values are for the same charges, from its own valence band, and may lie outside its own gap. They're left out where no such state was obtained in it, or its lowest isn't counted. A state isn't counted if a carrier has over 30% of its weight spread on the far half of the atoms, so shallow, hydrogen-like levels are missing, and such a donor or acceptor shows as charged across the gap. Nor is one in which the host breaks down at an extreme charge, by joining its anions with more holes than the parts bring or by further atoms leaving their sites, though most that have a milder charge's shape do count, as do most pairs with v_O at +2. Such states weren't searched in full. A state's energy is its cell's less the perfect cell's, with its electrons exchanged at the valence band's top and no reservoir for its atoms. Its nearest atoms are in Å from its middle. An atom's moment is the spin in its share of the cell, which can be a neighbour's dangling bond's. A small v is a vacancy.", "notes_with_values_in_HSE06_unless_they_name_another_method": ["Some of these results are doubtful; see the notes after them."], "band_gap_eV": {"HSE06": 5.69, "PBE0": 6.45, "r2SCAN": 4.59}, "binding_energies": {"at_fixed_charge": [{"reaction": "Al_Hf(0) + Sr_Hf(+1) → Al_Hf–Sr_Hf(+1)", "doubt": "Undecided, since in HSE06 it would move by -0.9 eV with the rearranged states that aren't counted.", "binding_eV": {"HSE06": 1.3}}, {"reaction": "Al_Hf(0) + Sr_Hf(0) → Al_Hf–Sr_Hf(0)", "binding_eV": {"HSE06": 1.59, "PBE0": 1.59, "r2SCAN": 1.63, "r2SCAN_in_the_large_cell": 1.61}}, {"reaction": "Al_Hf(-1) + Sr_Hf(0) → Al_Hf–Sr_Hf(-1)", "binding_eV": {"HSE06": 1.79, "PBE0": 1.8, "r2SCAN": 1.76, "r2SCAN_in_the_large_cell": 1.72}}, {"reaction": "Al_Hf(-1) + Sr_Hf(-2) → Al_Hf–Sr_Hf(-3)", "binding_eV": {"HSE06": 0.2, "PBE0": 0.2, "r2SCAN": 0.21, "r2SCAN_in_the_large_cell": 0.15}}], "by_fermi_level_in_HSE06": [{"fermi_level": "the host's own trapped hole's", "reaction": "Al_Hf(+1) + Sr_Hf(+2) + 2 e⁻ → Al_Hf–Sr_Hf(+1)", "doubt": "Undecided, since in HSE06 it would move by -1.4 eV with the rearranged states that aren't counted.", "binding_eV": {"HSE06": 0.65}}, {"fermi_level": "mid-gap", "reaction": "Al_Hf(-1) + Sr_Hf(-2) → Al_Hf–Sr_Hf(-3)", "binding_eV": {"HSE06": 0.2}}, {"fermi_level": "the conduction band's bottom", "reaction": "Al_Hf(-1) + Sr_Hf(-2) → Al_Hf–Sr_Hf(-3)", "binding_eV": {"HSE06": 0.2}}], "between_neutral_defects_in_HSE06": {"binding_eV": {"HSE06": 1.59}, "with_their_carriers_in_the_crystal": []}, "further_apart_in_r2SCAN": {"charge": -3, "about": "Some pairings beyond nearest neighbours, on the nearest pair's kinds of site, each relaxed once at its spin, with no search. A negative energy means that it's bound more strongly.", "pairings": [{"sites_apart_Å": 4.54, "energy_above_the_nearest_pair_eV": {"r2SCAN": 0.49}}]}}, "stable_charges_in_HSE06": [1, 0, -1, -3], "charge_transition_levels": [{"transition": "(+1/0)", "above_valence_band_eV": {"HSE06": 0.3}, "below_conduction_band_in_HSE06_eV": 5.39}, {"transition": "(0/-1)", "above_valence_band_eV": {"HSE06": 0.63, "PBE0": 1.02, "r2SCAN": 0.06, "r2SCAN_in_the_large_cell": 0.08}, "below_conduction_band_in_HSE06_eV": 5.05}, {"transition": "(-1/-3)", "above_valence_band_eV": {"HSE06": 2.0, "PBE0": 2.39, "r2SCAN": 1.18, "r2SCAN_in_the_large_cell": 1.21}, "below_conduction_band_in_HSE06_eV": 3.68}], "levels_of_metastable_charges_between": [{"transition": "(-1/-2)", "above_valence_band_eV": {"HSE06": 2.04, "PBE0": 2.42, "r2SCAN": 1.06, "r2SCAN_in_the_large_cell": 1.08}, "below_conduction_band_in_HSE06_eV": 3.65}, {"transition": "(-2/-3)", "above_valence_band_eV": {"HSE06": 1.97, "PBE0": 2.35, "r2SCAN": 1.3, "r2SCAN_in_the_large_cell": 1.33}, "below_conduction_band_in_HSE06_eV": 3.72}], "parts_alone": {"Al_Hf": {"stable_charges_in_HSE06": [1, 0, -1], "charge_transition_levels": [{"transition": "(+1/0)", "above_valence_band_eV": {"HSE06": 0.48, "PBE0": 0.86}, "below_conduction_band_in_HSE06_eV": 5.21}, {"transition": "(0/-1)", "above_valence_band_eV": {"HSE06": 0.84, "PBE0": 1.22, "r2SCAN": 0.19, "r2SCAN_in_the_large_cell": 0.19}, "below_conduction_band_in_HSE06_eV": 4.85}]}, "Sr_Hf": {"stable_charges_in_HSE06": [2, 1, 0, -2], "charge_transition_levels": [{"transition": "(+2/+1)", "above_valence_band_eV": {"HSE06": 0.38, "PBE0": 0.76, "r2SCAN": -0.19, "r2SCAN_in_the_large_cell": -0.18}, "below_conduction_band_in_HSE06_eV": 5.3}, {"transition": "(+1/0)", "above_valence_band_eV": {"HSE06": 0.59, "PBE0": 0.97, "r2SCAN": -0.08, "r2SCAN_in_the_large_cell": -0.08}, "below_conduction_band_in_HSE06_eV": 5.1}, {"transition": "(0/-2)", "above_valence_band_eV": {"HSE06": 1.21, "PBE0": 1.59, "r2SCAN": 0.41, "r2SCAN_in_the_large_cell": 0.42}, "below_conduction_band_in_HSE06_eV": 4.48}], "levels_of_metastable_charges_between": [{"transition": "(0/-1)", "above_valence_band_eV": {"HSE06": 1.33, "PBE0": 1.72, "r2SCAN": 0.38, "r2SCAN_in_the_large_cell": 0.38}, "below_conduction_band_in_HSE06_eV": 4.36}, {"transition": "(-1/-2)", "above_valence_band_eV": {"HSE06": 1.08, "PBE0": 1.47, "r2SCAN": 0.44, "r2SCAN_in_the_large_cell": 0.46}, "below_conduction_band_in_HSE06_eV": 4.6}]}}, "states": [{"method": "HSE06", "charge": 1, "stable_for_fermi_levels_eV": [0.0, 0.3], "net_spin_μB": 2, "structure": "One O lies between the sites, with 1 O at 1.45 Å, 1 Al at 1.89 Å, 2 Hf at 2.22 to 2.85 Å and 1 Sr at 2.85 Å. One Al lies 0.51 Å from a 7-fold site of Hf, with 5 O at 1.78 to 1.98 Å. One Sr lies 0.45 Å from a 7-fold site of Hf, with 7 O at 2.27 to 2.85 Å. A 3-fold site of O is empty, 1.20 Å from the O, 2.43 Å from the Al and 1.66 Å from the Sr. Its largest moments, in μB, are 0.78 on O, 0.67 on O, 0.29 on O and 0.11 on O.", "energy_eV": {"HSE06": 27370.434}, "of_which_Kumagai_Oba_correction_eV": -0.19, "nearest_atoms": ["O -0.89 -0.05 -0.49", "Al -0.89 -1.57 0.65", "Sr 1.58 1.22 0.12", "O -2.14 -0.01 -1.23", "O 0.77 -2.20 0.67", "O -2.00 -2.64 1.62", "O -0.22 -0.46 2.06", "O -1.64 -2.53 -0.91", "Hf -0.72 1.07 -2.40", "O 2.70 -0.16 1.54", "O 0.81 3.40 0.50", "O 3.07 -0.17 -1.23", "O 1.02 2.13 -2.08", "O 3.04 2.57 1.70", "O -2.69 0.06 1.49", "O 3.49 2.64 -1.10", "O 0.66 -0.33 -2.86", "O -1.58 2.57 -1.01", "Hf -3.22 1.49 0.07", "O 0.22 5.53 -0.24"], "next_state_found": {"method": "HSE06", "higher_by_eV": {"HSE06": 1.71}, "net_spin_μB": 4, "structure": "One Al lies 0.42 Å from a 7-fold site of Hf, with 6 O at 1.86 to 2.05 Å. One Sr lies on a 7-fold site of Hf, with 7 O at 2.35 to 2.51 Å. Those two atoms are 3.48 Å apart. Its largest moments, in μB, are 0.87 on O, 0.81 on O, 0.73 on O, 0.57 on O, 0.39 on O and 0.22 on O."}}, {"method": "HSE06", "charge": 0, "stable_for_fermi_levels_eV": [0.3, 0.63], "net_spin_μB": 1, "structure": "One O lies between the sites, with 1 O at 1.45 Å, 1 Al at 1.90 Å, 2 Hf at 2.24 to 2.85 Å and 1 Sr at 2.84 Å. One Al lies 0.48 Å from a 7-fold site of Hf, with 5 O at 1.79 to 1.97 Å. One Sr lies 0.37 Å from a 7-fold site of Hf, with 7 O at 2.29 to 2.84 Å. A 3-fold site of O is empty, 1.14 Å from the O, 2.41 Å from the Al and 1.71 Å from the Sr. Its largest moments, in μB, are 0.70 on O and 0.25 on O.", "energy_eV": {"HSE06": 27370.735}, "of_which_Kumagai_Oba_correction_eV": 0, "nearest_atoms": ["O -0.87 -0.04 -0.48", "Al -0.92 -1.56 0.66", "Sr 1.61 1.22 0.09", "O -2.11 0.02 -1.24", "O 0.74 -2.22 0.68", "O -2.02 -2.66 1.64", "O -0.25 -0.48 2.10", "O -1.66 -2.52 -0.89", "Hf -0.58 1.10 -2.38", "O 2.68 -0.18 1.55", "O 0.77 3.35 0.57", "O 1.07 2.09 -2.06", "O 3.06 -0.22 -1.22", "O -2.70 0.02 1.48", "O 3.02 2.55 1.73", "O 3.51 2.60 -1.06", "O -1.62 2.58 -0.99", "O 0.60 -0.49 -2.88", "Hf -3.23 1.47 0.07", "O 0.20 5.49 -0.24"], "next_state_found": {"method": "HSE06", "higher_by_eV": {"HSE06": 0.09}, "net_spin_μB": 1, "structure": "One O lies between the sites, with 1 O at 1.45 Å, 1 Al at 1.90 Å, 2 Hf at 2.22 to 2.86 Å and 1 Sr at 2.84 Å. One Al lies 0.46 Å from a 7-fold site of Hf, with 5 O at 1.79 to 2.00 Å. One Sr lies 0.38 Å from a 7-fold site of Hf, with 7 O at 2.29 to 2.84 Å. A 3-fold site of O is empty, 1.12 Å from the O, 2.40 Å from the Al and 1.73 Å from the Sr. Its largest moments, in μB, are 0.59 on O and 0.34 on O."}}, {"method": "HSE06", "charge": -1, "stable_for_fermi_levels_eV": [0.63, 2.0], "net_spin_μB": 0, "structure": "One O lies between the sites, with 1 O at 1.45 Å, 1 Al at 1.90 Å, 2 Hf at 2.23 to 2.85 Å and 1 Sr at 2.83 Å. One Al lies 0.47 Å from a 7-fold site of Hf, with 5 O at 1.79 to 1.98 Å. One Sr lies 0.39 Å from a 7-fold site of Hf, with 7 O at 2.26 to 2.83 Å. A 3-fold site of O is empty, 1.14 Å from the O, 2.41 Å from the Al and 1.70 Å from the Sr.", "energy_eV": {"HSE06": 27371.369}, "of_which_Kumagai_Oba_correction_eV": 0.356, "nearest_atoms": ["O -0.86 -0.04 -0.49", "Al -0.93 -1.54 0.67", "Sr 1.61 1.21 0.08", "O -2.10 0.02 -1.24", "O 0.73 -2.21 0.68", "O -2.02 -2.67 1.64", "O -0.24 -0.47 2.11", "O -1.66 -2.52 -0.89", "Hf -0.58 1.11 -2.38", "O 0.69 3.16 0.75", "O 2.69 -0.18 1.56", "O 1.07 2.10 -2.07", "O 3.09 -0.23 -1.23", "O -2.67 0.00 1.47", "O 3.07 2.54 1.73", "O 3.52 2.61 -1.06", "O -1.61 2.58 -1.00", "O 0.61 -0.48 -2.87", "Hf -3.20 1.48 0.07"], "next_state_found": {"method": "HSE06", "higher_by_eV": {"HSE06": 0.27}, "net_spin_μB": 0, "structure": "One O lies between the sites, with 1 O at 1.45 Å, 1 Al at 1.94 Å, 1 Hf at 2.19 Å and 1 Sr at 2.78 Å. One Al lies 0.62 Å from a 7-fold site of Hf, with 5 O at 1.77 to 1.98 Å. One Sr lies 0.42 Å from a 7-fold site of Hf, with 8 O at 2.26 to 3.07 Å. A 3-fold site of O is empty, 1.27 Å from the O, 2.58 Å from the Al and 1.64 Å from the Sr."}}, {"method": "HSE06", "charge": -2, "stable_for_fermi_levels_eV": null, "net_spin_μB": 1, "structure": "One Al lies 0.36 Å from a 7-fold site of Hf, with 6 O at 1.83 to 2.27 Å. One Sr lies 0.34 Å from a 7-fold site of Hf, with 7 O at 2.27 to 2.59 Å. Those two atoms are 3.75 Å apart. Its largest moments, in μB, are 0.55 on O and 0.42 on O.", "energy_eV": {"HSE06": 27373.406}, "of_which_Kumagai_Oba_correction_eV": 0.915}, {"method": "HSE06", "charge": -3, "stable_for_fermi_levels_eV": [2.0, 5.69], "net_spin_μB": 0, "structure": "One Al lies on a 7-fold site of Hf, with 6 O at 1.80 to 2.22 Å. One Sr lies on a 7-fold site of Hf, with 7 O at 2.28 to 2.55 Å. Those two atoms are 3.70 Å apart.", "energy_eV": {"HSE06": 27375.374}, "of_which_Kumagai_Oba_correction_eV": 1.667, "nearest_atoms": ["Al -1.30 -1.29 0.27", "Sr 1.30 1.29 -0.27", "O -0.69 0.09 -0.71", "O 0.28 -2.24 0.42", "O -0.66 -0.49 1.93", "O -2.43 -2.63 1.28", "O -2.08 -2.42 -1.25", "O -2.97 -0.05 1.03", "O 0.28 3.21 0.42", "O 2.28 -0.17 1.24", "O 0.61 2.14 -2.38", "O 2.70 -0.22 -1.59", "O 2.68 2.59 1.42", "O 3.13 2.64 -1.42"], "next_state_found": {"method": "HSE06", "higher_by_eV": {"HSE06": 0.23}, "net_spin_μB": 0, "structure": "One Al lies on a 7-fold site of Hf, with 6 O at 1.87 to 2.18 Å. One Sr lies on a 7-fold site of Hf, with 7 O at 2.26 to 2.56 Å. Those two atoms are 3.98 Å apart."}}, {"method": "HSE06", "charge": -5, "stable_for_fermi_levels_eV": null, "net_spin_μB": 0, "structure": "One Al lies 0.39 Å from a 7-fold site of Hf, with 5 O at 1.83 to 2.04 Å. One Sr lies on a 7-fold site of Hf, with 7 O at 2.29 to 2.49 Å. Those two atoms are 3.37 Å apart.", "energy_eV": {"HSE06": 27388.308}, "of_which_Kumagai_Oba_correction_eV": 3.578}], "search": {"charges_tried": [-5, -4, -3, -2, -1, 0, 1], "r2SCAN_relaxations_in_the_small_cell": 474, "r2SCAN_relaxations_in_the_main_cell": 47, "HSE06_relaxations": 37}, "host_crystal": {"lattice": "relaxed in r²SCAN", "primitive_cell_Å": ["5.1140 0.0000 -0.0063", "0.0000 5.1815 0.0000", "-0.8642 0.0000 5.2243"], "atoms_Å": ["Hf 0.8923 0.2168 1.5230", "Hf 3.3574 4.9648 3.6950", "Hf 3.7896 2.8075 1.0828", "Hf 0.4602 2.3740 4.1351", "O -0.1845 3.8465 2.7241", "O 4.4343 1.3350 2.4938", "O 4.0022 1.2557 5.1060", "O 0.2476 3.9258 0.1120", "O 1.6318 0.8613 3.4243", "O 2.6180 4.3202 1.7937", "O 2.1859 3.4521 4.4058", "O 2.0639 1.7294 0.8121"], "static_permittivity_in_r2SCAN_xx_yy_zz": [19.8, 18.3, 15.0], "supercells": {"small": {"atoms": 96, "nearest_image_Å": 10.6}, "main": {"atoms": 144, "nearest_image_Å": 12.4, "matrix": [[-1, 2, -1], [1, 2, 1], [2, -1, -1]], "k_point": [0.23, -0.23, -0.208]}, "large": {"atoms": 288, "nearest_image_Å": 15.9}}}, "notes_on_the_results": {"notes_with_values_in_HSE06_unless_they_name_another_method": ["Al_Hf–Sr_Hf(+1) has more of the host's atoms off their sites than at -3, so its further carriers may be held by the rearranged host as much as by the defect.", "Al_Hf–Sr_Hf(+1) wasn't searched in full, and its shape wasn't carried to further charges.", "Al_Hf–Sr_Hf(0) has more of the host's atoms off their sites than at -3, so its further carriers may be held by the rearranged host as much as by the defect.", "Al_Hf–Sr_Hf(-1) has more of the host's atoms off their sites than at -3, so its further carriers may be held by the rearranged host as much as by the defect.", "Al_Hf(+1) has a state in which atoms of the host have joined or left their sites to take the further holes, which isn't counted. It would lie under the less positive charges for a Fermi level below 1.15 eV. The state that is given lies 0.98 eV above it.", "Al_Hf(+2) has a state in which atoms of the host have joined or left their sites to take the further holes, which isn't counted. It would lie under the less positive charges for a Fermi level below 0.94 eV.", "Sr_Hf(+2) has more bonds between the host's anions than at -2, so its further holes may be held by the rearranged host as much as by the defect.", "Sr_Hf(+1) has more bonds between the host's anions than at -2, so its further holes may be held by the rearranged host as much as by the defect.", "Sr_Hf(0) has more of the host's atoms off their sites than at -2, so its further carriers may be held by the rearranged host as much as by the defect.", "In HSE06 the host traps a hole by itself, 0.10 eV from the band's edge, so a further one that a defect holds no more than 0.05 eV deeper isn't counted."]}, "run_times": ["search of many r²SCAN relaxations, four at a time, in the small cell, 10 runs (96 atoms): 1,743 to 4,815 s each on 16 vCPUs (AMD EPYC).", "r²SCAN relaxation, in the main cell, 49 runs: 79 to 888 s each on 8 vCPUs (AMD EPYC, Intel Xeon).", "HSE06 band edges, in the primitive cell (12 atoms): 17 s on 32 vCPUs (AMD EPYC).", "r²SCAN band edges, in the primitive cell, 2 runs (12 atoms): 8 to 42 s each on 32 vCPUs (AMD EPYC).", "HSE06 relaxation, in the main cell, 38 runs: 7 to 62 s each on one H100.", "r²SCAN relaxation, in the large cell: 94 s on 32 vCPUs (AMD EPYC).", "r²SCAN relaxation, in the large cell, 4 runs: 8 to 14 s each on one H100.", "PBE0 relaxation, in the main cell, 5 runs: 6 to 12 s each on one H100.", "PBE0 band edges, in the primitive cell (12 atoms): 15 s on 32 vCPUs (AMD EPYC)."]}